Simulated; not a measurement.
{"formula": "Bi4Si3O12", "space_group": "I-43d", "property": "relaxed structure and ground state", "method": {"name": "HSEsol", "program": "dft", "in_general": "The crystal is relaxed with density functional theory in a plane-wave PAW code, using HSEsol, a hybrid of PBEsol with a quarter of exact exchange at short range, with spin. DFT starts from a learned potential's guess (PET-MAD or PET-OMat) where that lies near the starting structure, and from the starting structure too where the guess goes far. A few collinear magnetic orders are tried wherever a moment survives, and the relaxation keeps the starting symmetry unless such an order lowers it. All this is at 0 K, for perfectly ordered crystals, without zero-point energy, spin–orbit coupling, a Hubbard U or long-range dispersion forces. Here r²SCAN relaxes each crystal first and searches its magnetic orders. HSEsol then relaxes it again on a coarser k-mesh, and its energy is corrected to the usual mesh by the change that r²SCAN shows between the two. In HSE06, where we tested it, that leaves an error of about 2 meV per atom in an insulator, and up to 20 in a metal. Where both functionals give a crystal no moments and a gap of over 0.15 eV, and r²SCAN shows that the coarser mesh displaces its structure, that is corrected in the same way.", "caveats": ["Spin–orbit coupling, which is left out, may narrow this gap. In our tests on 266 insulators with bismuth, pooled over methods from PBE and r²SCAN to hybrids and G₀W₀, it took 0.45 eV off the gap in the median, and up to 1.7.", "HSEsol keeps HSE06's screening length, which HSE06's authors chose partly by its agreement with 13 solids' measured band gaps, and this crystal may have been among them."]}, "structure": {"cell": {"a": 10.234}, "sites": [["Bi", "16c", 0.0843, 0.0843, 0.0843], ["Si", "12a", 0.375, 0, 0.25], ["O", "48e", 0.0377, 0.118, 0.6897]], "relaxed_in": "HSEsol", "starting_structure": "a measured one from the Crystallography Open Database", "before_relaxation": {"space_group": "I-43d", "cell": {"a": 10.287}, "sites": [["Bi", "16c", 0.0849, 0.0849, 0.0849], ["Si", "12a", 0.375, 0, 0.25], ["O", "48e", 0.0389, 0.119, 0.691]]}}, "values": {"volume_Å3_per_atom": 14.1, "density_g_per_cm3": 6.89, "formation_energy_eV_per_atom": -2.107, "band_gap_eV": 5.36, "least_direct_gap_eV": 5.41, "magnetic_order": "none"}, "measured": ["Measured at an unlisted temperature: a = 10.287 Å (Zeitschrift für Kristallographie 212, 48, 1997; COD 9011510). The relaxed volume is 1.5% smaller. In the measured cell, the relaxed fractional coordinates put every atom within 0.03 Å of its measured place."], "notes_on_the_results": {"notes": ["Relaxed Bi₄Si₃O₁₂: space group I-43d, 38 atoms in the primitive cell, 14.10 Å³ per atom, 6.89 g/cm³", "Neighbours: Bi has 6 O (3 at 2.15 and 3 at 2.58 Å) [BiO₃ trigonal pyramid]. Si has 4 O at 1.62 Å [SiO₄ tetrahedron]. O has 1 Si at 1.62 Å and 2 Bi at 2.15 and 2.58 Å. The shortest Bi–Si distance is 3.53 Å and Bi–Bi 3.80 Å.", "Formation energy: −2.107 eV per atom, from rhombohedral Bi (space group R-3m), Si (space group Fd-3m) and O₂ molecules.", "Magnetism: no moments.", "r²SCAN had relaxed the crystal to 14.43 Å³ per atom.", "Band gap (HSEsol): 5.36 eV, indirect, from H to a point near k = (0.6, 0, 0). At their nearest, the two edges' k-points lie 0.25 Å⁻¹ apart. The least direct gap is 5.41 eV, at a point near k = (0.82, 0, 0). Spin–orbit coupling, which is left out, may narrow this gap. In our tests on 266 insulators with bismuth, pooled over methods from PBE and r²SCAN to hybrids and G₀W₀, it took 0.45 eV off the gap in the median, and up to 1.7. On this structure r²SCAN's gap is 4.69 eV, and its least direct gap is 4.74 eV. Here k is in the reciprocal axes of the conventional cell."]}, "run_times": {"this_calculation": ["The learned potential PET-MAD, first guess at the structure, which DFT may not use (38 atoms): 10 s on 4 vCPUs (AMD EPYC).", "r²SCAN single point, 2 runs (38 atoms): 15 s (2×2×2 k-mesh) and 58 s (3×3×3 k-mesh, spin-polarised) on 4 vCPUs (Intel Xeon).", "r²SCAN single point, 2 runs (38 atoms, 5×5×5 k-mesh): 11 to 25 s each on 16 vCPUs.", "r²SCAN relaxation (38 atoms, 3×3×3 k-mesh, 6 steps): 14 s on 16 vCPUs (AMD EPYC).", "HSEsol relaxation (38 atoms, 2×2×2 k-mesh, 6 steps): 4.7 min on 16 vCPUs (Intel Xeon).", "r²SCAN single point with band energies, 2 runs (38 atoms, 3×3×3 k-mesh): 13 s (bands at 22 k-points) and 15 s (bands at 17 k-points) on 16 vCPUs (AMD EPYC).", "r²SCAN single point with band energies (38 atoms, 3×3×3 k-mesh, bands at 7 k-points): 43 s on 4 vCPUs (Intel Xeon).", "HSEsol single point with band energies (38 atoms, 3×3×3 k-mesh, bands at 3 k-points): 1.9 min on 16 vCPUs (AMD EPYC).", "Together these used 2.2 vCPU-hours."]}}